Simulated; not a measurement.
{"formula": "La2MgRh3Si4", "space_group": "P-4m2", "property": "Bader charges", "method": {"name": "r²SCAN, with Bader's analysis of the density", "program": "our DFT code", "known_error": "In our tests on over 100 crystals, our DFT code's and VASP's mean charges of an element differed by 0.01 e in the median, and by about 0.3 e at most, in perchlorates, where our DFT code's match a calculation with all the electrons."}, "notes": ["Sites are numbered by element in the order of the structure's list, and are given only where an element's atoms differ by 0.05 e or more.", "A Bader charge is not an oxidation state: in a salt it's usually smaller, and in an alloy it also counts how the atoms share the space.", "Our own script averages the atoms' charges, and gives any maximum of the density on a bond between two like atoms of a non-metal or metalloid to those atoms.", "Electrons between the atoms, as in an electride, count as an atom's unless the density has a maximum there."], "structure": {"cell": {"a": 4.239, "c": 10.257}, "sites": [["La", "2g", 0, 0.5, 0.2606], ["Mg", "1a", 0, 0, 0], ["Rh", "1b", 0.5, 0.5, 0], ["Rh", "2g", 0, 0.5, 0.6159], ["Si", "1c", 0.5, 0.5, 0.5], ["Si", "1d", 0, 0, 0.5], ["Si", "2g", 0, 0.5, 0.8533]], "relaxed_in": "r²SCAN", "starting_structure": "a calculated one from the Alexandria database"}, "values": {"mean_charges_e": {"La": 1.55, "Mg": 1.55, "Rh": -1.3, "Si": -0.19}, "charges_of_unlike_sites_e": {"Rh1": -1.14, "Rh2": -1.37, "Si1": 0.4, "Si2": 0.44, "Si3": -0.81}, "mean_basin_volumes_Å3": {"La": 20.8, "Mg": 5.8, "Rh": 21.8, "Si": 17.9}}, "ground_state": {"method": "r²SCAN", "program": "our DFT code", "energy_above_hull_meV_per_atom": 85, "magnetic_order": "none"}, "run_times": {"this_property": ["Our DFT code, r²SCAN single point with Bader charges (10 atoms, 486 k-points): 23 s on 4 vCPUs (AMD EPYC)."]}}